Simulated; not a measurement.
{"formula": "Ni2CuAl2", "space_group": "C2/c", "property": "electric field gradients and quadrupole couplings", "method": {"name": "r²SCAN", "program": "our DFT code", "known_error": "In our tests on 74 crystals, 83 quadrupole couplings of various elements lay typically 10% from the measured ones, and within 25% four times in five, though small ones can be far off."}, "notes": ["The gradients are for atoms at rest. Vzz is the tensor's principal value of largest size. A coupling is the size of eQVzz/h, for the isotope's tabulated quadrupole moment Q (Stone, IAEA, INDC(NDS)-0833, 2021).", "The gradient at Ni is less sure than the known error says. In our repeats of gradients over 0.3 × 10²¹ V/m² that passed our other checks, our DFT code's and VASP's sizes differed by over a quarter at 17 of 48 sites of Ni and 12 of 44 of Ir, against 4% of all others."], "caution": "Some of these results are doubtful; see the notes after them.", "values": {"sites": {"Ni": {"Vzz_1e21_V_per_m2": -4.3, "asymmetry": 0.56, "isotope": "61Ni", "quadrupole_coupling_size_MHz": 16.9, "highest_NQR_line_MHz": 8.86}, "Cu": {"Vzz_1e21_V_per_m2": 3.91, "asymmetry": 0.05, "Vzz_axis": "at 55° to its shortest bond (to Al)", "isotope": "63Cu", "quadrupole_coupling_size_MHz": 20.8, "highest_NQR_line_MHz": 10.4}, "Al": {"Vzz_1e21_V_per_m2": 0.99, "asymmetry": 0.34, "isotope": "27Al", "quadrupole_coupling_size_MHz": 3.51, "highest_NQR_line_MHz": 1.03}}}, "structure": {"cell": {"a": 8.739, "b": 4.474, "c": 6.535, "beta": 111.87}, "sites": [["Ni", "8f", 0.1083, 0.1532, 0.4576], ["Cu", "4e", 0, 0.6839, 0.25], ["Al", "8f", 0.1815, 0.3435, 0.147]], "relaxed_in": "r²SCAN", "starting_structure": "a calculated one from the Alexandria database"}, "ground_state": {"method": "r²SCAN", "program": "our DFT code", "energy_above_hull_meV_per_atom": 108, "magnetic_order": "none"}, "notes_on_the_results": {"notes": ["By Löwdin's projections, Cu's d orbitals hold 9.71 electrons, and dxy + dx²−y² − (dxz + dyz)/2 − dz² is +0.01, with z along the axis of Vzz. These counts move charge from anions to cations, so they compare only between sites with like neighbours, and to about 0.03 electron. A positive imbalance makes Vzz more positive, but uneven p orbitals, which aren't counted, often outweigh it.", "At Ni and Al, a coarser mesh of k-points may change the gradient by up to a quarter, or by 0.04 × 10²¹ V/m² where it is small."]}, "run_times": {"this_property": ["Our DFT code, r²SCAN single point with electric field gradients, 2 runs (10 atoms): 29 s (1,764 k-points) and 59 s (3,600 k-points) on 16 vCPUs (Intel Xeon).", "Our DFT code, r²SCAN single point (10 atoms, 810 k-points): 19 s on 16 vCPUs (Intel Xeon).", "Together these used 29 vCPU-minutes."]}}